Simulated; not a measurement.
{"formula": "LaMn2SiC", "space_group": "Cmcm", "property": "relaxed structure and formation energy", "method": {"name": "r²SCAN", "program": "dft", "known_error": "On magnetic metals in our tests, it missed measured formation enthalpies by 0.08 eV per atom and volumes by 2% on average. Its competing phases and elements may have used any of our builds. Put on one zero, their energies agreed within 0.13 meV per atom in nine of ten, but about one magnetic run in fifty ended in another state."}, "notes": ["A learned potential took the relaxation's first steps, and DFT finished it. No distortion of lower symmetry was looked for, except any that an order of spins or orbitals brings, so the crystal may be unstable against one.", "The hull is built from a list of measured and predicted phases of these elements, in the same method. Most of those were relaxed by a learned potential and then loosely by DFT, which in a few left the potential's cell as it was.", "In our tests the cohesive energies of 22 transition metals missed by 0.4 eV per atom on average, and a compound carries its elements' errors in proportion.", "The states at the Fermi level are averaged over about 0.1 eV.", "Our list of phases has no other structure of this formula, so none was compared.", "r²SCAN can give a metal moments that are too large, or that the real one lacks, and can choose the wrong order."], "structure": {"cell": {"a": 3.978, "b": 11.109, "c": 7.24}, "sites": [["La", "4c", 0, 0.4528, 0.25], ["Mn", "8f", 0, 0.1665, 0.0612], ["Si", "4c", 0, 0.7329, 0.25], ["C", "4a", 0, 0, 0]], "relaxed_in": "r²SCAN", "before_relaxation": {"source": "a calculated one from the Alexandria database", "space_group": "Cmcm", "cell": {"a": 3.949, "b": 10.796, "c": 7.068}, "sites": [["La", "4c", 0, 0.4513, 0.25], ["Mn", "8f", 0, 0.1668, 0.0649], ["Si", "4c", 0, 0.7317, 0.25], ["C", "4a", 0, 0, 0]]}}, "values": {"formation_energy_eV_per_atom": -0.398, "energy_above_hull_meV_per_atom": 41, "cohesive_energy_eV_per_atom": 4.93, "band_gap_eV": 0.0, "states_at_fermi_level_per_eV_per_atom": 0.4, "unenhanced_sommerfeld_coefficient_mJ_per_K2_per_mol_of_atoms": 0.94, "density_g_per_cm3": 6.0, "volume_Å3_per_atom": 16.0, "magnetic_order": "antiferromagnetic", "kind_of_order_is_decided_in_this_method": true, "net_moment_μB_per_formula_unit": 0.0, "dimensions_of_bonding": 3, "is_polar": false, "nearest_neighbours_Å": {"Mn–C": 1.9, "Mn–Si": 2.52, "La–C": 2.74}, "neighbours": {"La": "4 C at 2.74 Å, 3 Si (1 at 3.11 and 2 at 3.15 Å), 10 Mn (4 at 3.28, 4 at 3.38 and 2 at 3.46 Å) and 2 La at 3.77 Å", "Mn": "1 C at 1.90 Å, 3 Si at 2.52 Å, 3 Mn (1 at 2.73 and 2 at 2.86 Å) and 5 La (2 at 3.28, 2 at 3.38 and 1 at 3.46 Å)", "Si": "6 Mn at 2.52 Å and 3 La (1 at 3.11 and 2 at 3.15 Å)", "C": "2 Mn at 1.90 Å (180° apart) and 4 La at 2.74 Å [CMn₂La₄ octahedron, angles 87 to 93°]"}, "shortest_distances_of_other_pairs_Å": {"Si–Si": 3.98}, "lowest_mixture_of_other_formulas": [{"formula": "LaMn2Si2", "space_group": "I4/mmm", "share_of_atoms": 0.478, "formation_energy_eV_per_atom": -0.631, "structure_is_from": "the Materials Project"}, {"formula": "La11Mn3C18", "space_group": "R-3", "share_of_atoms": 0.278, "formation_energy_eV_per_atom": -0.378, "structure_is_from": "the Materials Project"}, {"formula": "Mn4C", "space_group": "Pm-3m", "share_of_atoms": 0.217, "formation_energy_eV_per_atom": -0.076, "structure_is_from": "our own calculations"}, {"formula": "LaMnSi", "space_group": "P4/nmm", "share_of_atoms": 0.026, "formation_energy_eV_per_atom": -0.609, "structure_is_from": "the Materials Project"}], "energy_above_that_mixture_meV_per_atom": 41}, "notes_on_the_results": {"notes": ["Through its 4 C, La shares edges with 4 La, and corners with 4 La (La–C–La 180°). That count leaves out Mn and Si.", "The formation energy is relative to double hcp La, antiferromagnetic δ-Mn (lower in r²SCAN than its usual form), diamond Si and graphite.", "The relaxed crystal is itself among the listed phases, one built by analogy with a form of YMn₂SiC."]}, "run_times": {"relaxation_and_ground_state": ["The learned potential PET-OMat, first guess at the structure, which DFT may not use (10 atoms): 9 s on 4 vCPUs (AMD EPYC).", "r²SCAN single point, 9 runs (10 atoms): from 13 s (72 k-points, spin-polarised) to 31 s (300 k-points, spin-polarised, light settings) on 4 vCPUs (AMD EPYC), summing to 3.6 min.", "r²SCAN single point, 14 runs (spin-polarised): from 10 s to 19 s (both of those: 10 atoms, 300 k-points, light settings) on 16 vCPUs (AMD EPYC), summing to 3.2 min.", "r²SCAN relaxation, 5 runs (spin-polarised): from 17 s (10 atoms, 300 k-points, 6 steps) to 40 s (10 atoms, 240 k-points, 8 steps) on 16 vCPUs (AMD EPYC), summing to 2.2 min.", "r²SCAN single point with band energies (20 atoms, 270 k-points, bands at 150 k-points, spin-polarised): 44 s on 16 vCPUs (AMD EPYC).", "Together these used 1.9 vCPU-hours."]}}